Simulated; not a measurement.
{"formula": "PdCu6Au", "space_group": "P4/mmm", "property": "optical response and colour of a metal", "method": {"name": "r²SCAN", "program": "dft", "known_error": "In our tests on 21 metals, its reflectance near 633 nm missed the measured one by 4 percentage points in the median, but by 19 to 28 in copper, TiN and AuAl₂, and in an earlier test by 38 in VN."}, "notes": ["The spectrum is that of independent particles, without local fields or spin–orbit coupling. The free electrons' damping isn't calculated, but taken as 0.1 eV. The transitions between bands are smeared by 0.1 eV, and their lifetimes, which would smooth peaks and dips, are left out.", "A reflectance is a flat surface's at normal incidence, and the colour is that of its mirror reflection in daylight. They and ε are means over polarisations. The film is free-standing and has that mean ε, and the sunlight is AM1.5G. The sphere is far smaller than the wavelength, and a value for a range is a mean over photon energy.", "r²SCAN puts the filled d bands of Cu too high, so any transitions from them begin too low, in a true metal by some tenths of an eV.", "The lowest plasmon is taken as the first energy at which ε₁ rises through zero with an ε₂ under 2, or under 5 if that zero is sharp."], "values": {"unscreened_plasma_energy_of_free_electrons_eV": 6.59, "least_unscreened_plasma_energy_over_polarisations_eV": 6.44, "polarisation_of_plasmon_and_onset": "none, as they are those of the mean ε", "lowest_plasmon_eV": null, "interband_onset_eV": null, "reflectance_percent": {"450 nm": 57, "550 nm": 65, "633 nm": 71, "650 nm": 72}, "permittivity_at_633_nm": {"ε1": -13, "ε2": 13}, "interband_ε2": {"0.5 eV": 69, "0.75 eV": 91, "1 eV": 34, "1.25 eV": 18, "1.5 eV": 16, "2 eV": 12, "3 eV": 8.6, "5 eV": 5.4}, "plasmonic_quality_−ε1/ε2_at_633_nm": 1.0, "colour_CIELAB": {"L*": 85, "a*": 2, "b*": 8, "C*": 8}, "sunlight_absorbed_by_an_opaque_piece_percent": 27, "daylight_through_a_10_nm_film_percent": 33, "width_of_hyperbolic_range_eV": 0.0, "absorption_of_a_small_sphere_in_water_um2_per_um3": {"400 to 700 nm": 23, "700 to 1350 nm": 3.2}, "mean_interband_ε2_from_800_to_2500_nm": 44}, "structure": {"cell": {"a": 3.706, "c": 7.388}, "sites": [["Pd", "1a", 0, 0, 0], ["Cu", "1c", 0.5, 0.5, 0], ["Cu", "1d", 0.5, 0.5, 0.5], ["Cu", "4i", 0, 0.5, 0.2451], ["Au", "1b", 0, 0, 0.5]], "relaxed_in": "r²SCAN", "starting_structure": "a calculated one from the Alexandria database"}, "ground_state": {"method": "r²SCAN", "program": "dft", "energy_above_hull_meV_per_atom": 0, "magnetic_order": "none"}, "notes_on_the_results": {"notes": ["The free electrons' plasma energy is 6.59 eV (6.7 across c and 6.4 along c). The mean ε₁ first rises through zero at 8.69 eV, but with an ε₂ of 2.7 that is too damped to count as a plasmon. With such a loss a zero counts only if its width is under a fifth of its energy, and this one's width is more than that energy. The mean ε has no plasmon up to 24 eV.", "Up to 8 eV, the mean ε₂ of the transitions between bands has a local peak of 90 at 0.7 eV. It is already over 1 at 0.3 eV, the lowest energy that is looked at, so no onset is given.", "The absorption of a small sphere of it in water has no strong, clear peak between 0.5 and 5 eV, but rises to 82 μm² per μm³ by 5 eV. The sphere's plasmon needs ε₁ near −3.5 and a small ε₂."]}, "run_times": {"this_property": ["r²SCAN single point with independent-particle optics (8 atoms, 576 k-points, 116 bands, k·p interpolation between the k-points): 86 s on 4 vCPUs (AMD EPYC)."]}}